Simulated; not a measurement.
{"formula": "YOF", "space_group": "R-3m", "property": "a dopant's or impurity's charge states, levels and formation energy", "of": {"defect": "interstitial Zn"}, "series": ["Guests between the atoms in YOF (R-3m)", "Zn between the atoms in different crystals"], "results": {"r²SCAN": {"method": {"name": "r²SCAN supercell at one k-point, searched from several starting structures in PBEsol, corrected for its size, and set against HSE06's band edges, with the energies of the states that are stable or nearly so from a larger supercell of 132 atoms", "program": "VASP 6.6.1 for the supercells and the alignment of the band edges, and our DFT code for the host's permittivities, gap in HSE06 and competing phases, with our own scripts for the search, the relaxations and the size correction", "known_error": "As it's run here, against 10 measured levels of interstitials (all in Si or Ge), this method was 0.08 eV off on average, or 7% of the gap (18% at worst), where guessing mid-gap is 27% off. Any that it didn't find in the gap (2) count as at its edge. That passed our mark. The tests of the method as it's run here weren't blind: the calculation, and our rules for which values count, were refined after results on those cases had been seen, though nothing was fitted to them. Formation energies were checked only for 8 interstitial 3d metals in Si, and were 0.43 eV (16%) from measured ones on average, and mostly too low.", "formation_energies": "They are VASP's, all lowered by 0.10 eV, which is our DFT code's difference from it on single points at a charge of +2, each with its own elements. That is because VASP's PAW files here are lighter."}, "values": {"host_band_gap_in_HSE06_eV": 6.64, "stable_charges": [2, 0], "further_charges_may_be_stable": true, "transition_levels": [{"charges": "+2/0", "above_valence_band_eV": 4.51, "below_conduction_band_eV": 2.13}], "formation_energy_with_fermi_level_at_valence_band_top_eV": {"+2": -3.66, "+1": 1.18, "0": 5.35}, "formation_energy_with_fermi_level_in_mid_gap_eV": 2.98, "growth_for_these_energies": {"favours_the_defect": "most", "chemical_potentials_from_elements_at_0_K_eV": {"Zn": 0.0}, "in_equilibrium_with": ["elemental Zn"]}, "capture_of_a_carrier": {"charge_before": 0, "captures": "hole", "zero_phonon_line_eV": 4.17, "relaxation_energy_eV": 1.39, "mean_phonon_energy_meV": 58, "huang_rhys_factor": 24.1, "classical_barrier_to_nonradiative_capture_eV": 1.39, "emission_peak_if_radiative_eV": 2.78, "emission_width_at_300_K_eV": 0.74}}, "bader_charges": {"method": "Bader's partition of r²SCAN's density in our DFT code, on VASP's structures and spins, in units of e. They are usually much smaller than formal charges.", "by_the_cell's_charge": {"+2": {"guest": 1.3, "nearest_neighbours": [{"element": "O", "count": 2, "mean_charge": -1.37, "in_the_perfect_crystal": -1.44}, {"element": "F", "count": 2, "mean_charge": -0.84, "in_the_perfect_crystal": -0.85}]}, "0": {"guest": 0.22, "nearest_neighbours": [{"element": "Y", "count": 6, "mean_charge": 2.24, "in_the_perfect_crystal": 2.29}, {"element": "O", "count": 2, "mean_charge": -1.44, "in_the_perfect_crystal": -1.44}, {"element": "F", "count": 6, "mean_charge": -0.86, "in_the_perfect_crystal": -0.85}]}}}, "second_code": {"method": "Our DFT code repeated the stable states in r²SCAN as single points on VASP's structures and spins, with its own PAW files and its own energies of the elements. It then searched each for a lower electronic state, with the spin free and the atoms held. The structures, the band edges, any change in a larger supercell and any hydrogen-like estimate are taken from the first calculation, so those aren't checked.", "levels_above_valence_band": {"(+2/0)": {"VASP_eV": 4.51, "dft_eV": 4.54, "difference_as_percent_of_the_gap": 0.5}}, "formation_energy_from_the_elements_in_mid_gap": {"VASP_eV": 3.08, "dft_eV": 2.98, "difference_as_percent": -3.4}, "search_by_charge": {"+2": "It found no state more than 0.05 eV lower.", "0": "It found no state more than 0.05 eV lower."}}}, "HSE06": {"method": {"name": "HSE06 supercell at one k-point, with the atoms relaxed from where r²SCAN left them after a search in PBEsol, and corrected for its size, with r²SCAN's changes of energy in a larger supercell of 132 atoms", "program": "Our DFT code, after the semilocal runs in VASP 6.6.1, with our own scripts for the search, the relaxations and the size correction", "known_error": "As it's run here, against 9 measured levels of interstitials (all in Si or Ge), this method was 0.13 eV off on average, or 12% of the gap (28% at worst), where guessing mid-gap is 26% off. Any that it didn't find in the gap (2) count as at its edge. That missed our pass mark, since it lacked over a fifth of the levels. It gave no value for 1 more. The tests of the method as it's run here weren't blind: the calculation, and our rules for which values count, were refined after results on those cases had been seen, though nothing was fitted to them."}, "values": {"host_band_gap_eV": 6.64, "stable_charges": [2, 0], "further_charges_may_be_stable": true, "transition_levels": [{"charges": "+2/0", "above_valence_band_eV": 4.6, "below_conduction_band_eV": 2.04}]}}, "DD-RSH-CAM": {"method": {"name": "DD-RSH-CAM supercell at one k-point, with the atoms relaxed from where r²SCAN left them after a search in PBEsol, and corrected for its size, with r²SCAN's changes of energy in a larger supercell of 132 atoms", "program": "Our DFT code, after the semilocal runs in VASP 6.6.1, with our own scripts for the search, the relaxations and the size correction", "known_error": "As it's run here, against 9 measured levels of interstitials (all in Si or Ge), this method was 0.23 eV off on average, or 20% of the gap (54% at worst), and mostly too high, where guessing mid-gap is 26% off. Any that it didn't find in the gap (2) count as at its edge. That missed our pass mark, since it lacked over a fifth of the levels. It gave no value for 1 more. The tests of the method as it's run here weren't blind: the calculation, and our rules for which values count, were refined after results on those cases had been seen, though nothing was fitted to them."}, "values": {"host_band_gap_eV": 8.52, "stable_charges": [2, 0], "further_charges_may_be_stable": true, "transition_levels": [{"charges": "+2/0", "above_valence_band_eV": 6.06, "below_conduction_band_eV": 2.47}]}}}, "agreement": "The functionals r²SCAN, HSE06 and DD-RSH-CAM agree that this defect can turn positive (a donor level), and that it is stable at a charge of +2 and 0. A level counts here however deep it is, and needn't dope the crystal. Further charges may be stable in each. The one level that can be compared is (+2/0): r²SCAN, HSE06 and DD-RSH-CAM put it 68%, 69% and 71% of the way up their gaps, and differ by 3% of the gap. These results aren't independent: the hybrids start from r²SCAN's structures and spins, or from each other's, and try no other charge, and r²SCAN takes HSE06's band edges.", "formation_energy_from_the_elements_in_mid_gap": {"about": "The guest comes from its element at 0 K, and any atom that it replaces returns to its own, so no compound limits their chemical potentials. The Fermi level is in the middle of HSE06's gap, and each method has its own lowest charge there. The elements have r²SCAN's structures and magnetic orders in each method, but for weak moments and moves worth under 0.05 eV, and any change that r²SCAN found in a larger supercell is added in each. Unless it's noted otherwise, the r²SCAN and rev-vdW-DF2 values are VASP's, shifted by our DFT code's difference from it on single points in r²SCAN. The HSE06 value comes from the same code and supercells as its levels, with no dispersion forces. The rev-vdW-DF2 value comes from single points in VASP on r²SCAN's structures and spins, at each charge within 0.5 eV of the lowest in r²SCAN. HSE06's and rev-vdW-DF2's formation energies haven't been checked against measurements.", "r²SCAN": {"program": "VASP, shifted towards our DFT code", "charge": 2, "energy_eV": 2.98}, "HSE06": {"program": "our DFT code", "charge": 2, "energy_eV": 3.01, "by_charge_with_fermi_level_at_valence_band_top_eV": {"+2": -3.63, "0": 5.58}}, "rev-vdW-DF2": {"program": "VASP, shifted towards our DFT code", "charge": 2, "energy_eV": 3.27}, "agreement": {"on_the_sign": "they agree", "spread_eV": 0.29, "spread_as_percent_of_the_mean_size": 9}}, "explaining_quantities": {"about": "These are for the first supercell, and the charges that came out stable, except those whose energy is only an estimate. Each functional relaxes from the last one's structure, and stops once it's predicted to gain under 8 meV more (16 in r²SCAN, after its first step), so distances may be a few hundredths of an Å off its own minimum, or still the last one's. One k-point can split bonds that should be equal, by as much as 6% for a soft centre in a narrow gap, and so a splitting of that size doesn't show a real distortion. A guest's move off its site may be false too. Orbitals are Kohn–Sham ones at the supercell's one k-point, which misses the band edges, and count from that functional's own valence-band top with no correction for the cell's charge, so they aren't transition levels. The nearest atoms needn't all be bonded.", "host_band_edges_on_r²SCAN's_structure_with_the_mean_potentials_aligned": {"r²SCAN": {"valence_band_top_eV": 0.0, "conduction_band_bottom_eV": 5.5}, "HSE06": {"valence_band_top_eV": -0.74, "conduction_band_bottom_eV": 5.89}}, "host_static_permittivity_in_r²SCAN_principal_values": [11.8, 12.6, 12.6], "r²SCAN": {"moments_and_shares": "within VASP's atomic spheres", "by_charge": {"+2": {"nearest_atoms_Å": {"O": [1.9, 1.91], "F": [2.29, 2.3, 2.33, 2.33, 2.34, 2.36]}, "largest_move_of_a_host_atom_Å": 0.39, "the_cell's_moment_μB": 0, "highest_filled_orbital": {"eV": -0.09, "percent_on_the_guest": 0}, "lowest_empty_orbital": {"eV": 5.44, "percent_on_the_guest": 1}}, "0": {"no_atom_moved_in_this_functional": true, "nearest_atoms_Å": {"O": [2.41, 2.43], "F": [2.44, 2.44, 2.44, 2.44, 2.44, 2.46], "Y": [2.86, 2.87, 2.87, 2.87]}, "largest_move_of_a_host_atom_Å": 0.15, "the_cell's_moment_μB": 0, "highest_filled_orbital": {"eV": 2.99, "percent_on_the_guest": 41}, "lowest_empty_orbital": {"eV": 5.55, "percent_on_the_guest": 1}}}}, "HSE06": {"moments_and_shares": "Hirshfeld's and Voronoi's, in our DFT code", "by_charge": {"+2": {"nearest_atoms_Å": {"O": [1.91, 1.91], "F": [2.29, 2.3, 2.32, 2.33, 2.34, 2.35]}, "largest_move_of_a_host_atom_Å": 0.4, "the_cell's_moment_μB": 0, "highest_filled_orbital": {"eV": -0.08, "percent_on_the_guest": 0}, "lowest_empty_orbital": {"eV": 6.61, "percent_on_the_guest": 1}}, "0": {"no_atom_moved_in_this_functional": true, "nearest_atoms_Å": {"O": [2.41, 2.44], "F": [2.44, 2.44, 2.44, 2.45, 2.45, 2.46], "Y": [2.87, 2.87, 2.88, 2.88]}, "largest_move_of_a_host_atom_Å": 0.15, "the_cell's_moment_μB": 0, "highest_filled_orbital": {"eV": 3.42, "percent_on_the_guest": 42}, "lowest_empty_orbital": {"eV": 6.67, "percent_on_the_guest": 2}}}}, "DD-RSH-CAM": {"moments_and_shares": "Hirshfeld's and Voronoi's, in our DFT code", "by_charge": {"+2": {"nearest_atoms_Å": {"O": [1.9, 1.9], "F": [2.28, 2.29, 2.31, 2.32, 2.32, 2.34]}, "largest_move_of_a_host_atom_Å": 0.41, "the_cell's_moment_μB": 0, "highest_filled_orbital": {"eV": -0.11, "percent_on_the_guest": 0}, "lowest_empty_orbital": {"eV": 8.48, "percent_on_the_guest": 0}}, "0": {"nearest_atoms_Å": {"O": [2.41, 2.44], "F": [2.45, 2.45, 2.45, 2.45, 2.45, 2.46], "Y": [2.89, 2.89, 2.89, 2.9]}, "largest_move_of_a_host_atom_Å": 0.16, "the_cell's_moment_μB": 0, "highest_filled_orbital": {"eV": 4.21, "percent_on_the_guest": 44}, "lowest_empty_orbital": {"eV": 8.56, "percent_on_the_guest": 1}}}}}, "structure": {"host": {"relaxed_in": "r²SCAN", "relaxed_by": "our DFT code", "cell": {"a": 3.796, "c": 18.899}, "sites": [["Y", "6c", 0, 0, 0.2415], ["O", "6c", 0, 0, 0.1213], ["F", "6c", 0, 0, 0.3695]], "starting_structure": "a measured one from the Crystallography Open Database"}, "defect_in_r²SCAN": {"supercell_vectors_Å": [[7.592, -6.575, 0.0], [-7.592, -2.192, 6.3], [-1.898, -7.671, -6.3]], "the_16_nearest_atoms_from_the_guest_by_charge_Å": {"+2": [["O", -0.01, 0.0, 1.9], ["O", 0.0, -0.02, -1.91], ["F", -1.93, 1.09, -0.6], ["F", 1.94, 1.09, -0.6], ["F", 1.93, -1.15, 0.62], ["F", 0.01, 2.25, 0.61], ["F", -1.94, -1.15, 0.62], ["F", -0.01, -2.28, -0.62], ["Y", 0.0, 2.33, -1.78], ["Y", 2.02, 1.16, 1.79], ["Y", -2.04, 1.15, 1.78], ["Y", -2.02, -1.2, -1.77], ["Y", 2.03, -1.2, -1.77], ["Y", 0.0, -2.36, 1.78], ["O", 1.9, 3.28, -2.29], ["O", -1.9, 3.29, -2.29]], "0": [["O", 0.0, 0.01, 2.41], ["O", 0.0, 0.0, -2.43], ["F", 0.0, -2.33, -0.73], ["F", -2.03, -1.15, 0.7], ["F", 2.03, -1.16, 0.7], ["F", 0.0, 2.34, 0.71], ["F", 2.01, 1.18, -0.73], ["F", -2.03, 1.18, -0.73], ["Y", 0.0, -2.24, 1.79], ["Y", 1.94, 1.13, 1.79], ["Y", -1.94, 1.13, 1.78], ["Y", -1.94, -1.11, -1.81], ["Y", 1.94, -1.12, -1.81], ["Y", 0.0, 2.24, -1.8], ["O", 1.89, -3.28, 2.31], ["O", -1.9, -3.29, 2.29]]}}}, "notes": {"on all the methods": ["Charges from +2 to 0 were calculated, in a supercell of 66 atoms whose images lie 10.0 Å apart. There, at one mean-value k-point, away from Γ, VASP relaxed 47 defect structures with PBEsol, and then, with r²SCAN, the best at each charge that the defect held. A relaxation stops, often at its first step in the second functional, once it is predicted to gain under 4 meV more in the first or 8 meV in the second (16 after its first step), and that gain is counted. One that runs out of steps may have up to 50 meV left. The size correction (after Kumagai and Oba) uses a static permittivity of 11.8 to 12.6 by axis. Of the structures in PBEsol, 36 began from random places, at charges of +2, +1 and 0. Where PBEsol left other forms near the best there, the lowest few were relaxed in r²SCAN too. Last, four in PBEsol began from the best structure of a nearby charge. That stage found no clearly lower state that is counted.", "No run was made at a negative charge, since the search stops where PBEsol shows no level of the defect's own for more electrons, so such a state isn't ruled out.", "Only its likeliest places and some random ones were calculated, so a lower one may have been missed.", "A guest that takes a host atom's site, and leaves that atom between the others, can count as this defect too, but the search often misses such forms. The values aren't compared with those of the two as separate defects, which may cost less.", "Only the nearest neighbours are listed, so longer bonds may be left out.", "Every value leaves out spin–orbit coupling, which in r²SCAN hardly changes the host's gap.", "The host was relaxed with its symmetry kept. On a coarser k-mesh that both codes took, VASP's gap with the supercell's PAW files differs from our DFT code's in HSE06 by −0.002 eV (+0.0%), and in DD-RSH-CAM by +0.013 eV (+0.2%).", "DD-RSH-CAM's share of exact exchange comes from the electronic permittivity in r²SCAN, and wasn't made self-consistent. Fitted to the screening in the random-phase approximation on r²SCAN's bands, its inverse range is 1.47 Å⁻¹.", "The search can still miss a lower structure. In 91 settled defects of a random sample, twelve further random starting structures at each charge that they held lowered the least energy at some Fermi level by over 0.1 eV in 11, in r²SCAN's first supercell. The median of those falls was 0.4 eV (17% of the gap), and the largest 1.9 eV. Counting unstable charges too, 27 of 424 states fell by over 0.1 eV. This record's values include no such further random structures.", "To scale any error here, 0.1 eV is 1.5% of this crystal's gap in HSE06. The tests and other runs of ours that the methods' notes cite mostly used earlier builds of the programs."], "on r²SCAN": ["Aligned by the mean electrostatic potential, HSE06's valence-band top lies 0.74 eV below r²SCAN's, and its conduction-band bottom 0.39 eV above r²SCAN's, whose gap is 5.50 eV with the supercell's settings. Unless it is said below, a deep level stays put while those edges move, so its depth changes by that edge's shift.", "With r²SCAN, VASP also relaxed the states that are stable or nearly so in a larger supercell, of 132 atoms whose images lie 12.8 Å apart, and corrected them likewise. That changed their energies by +0.01 eV at +2, −0.04 eV at +1 and −0.06 eV at 0. The results include those changes, while the structures and the relaxation that follows a capture are the first cell's. Any other charge takes the change of the nearest one that was repeated. Counting from the valence-band top, the first cell alone gave (+2/0) at 4.54 eV.", "The level (+2/0) takes more than one electron at once (negative U), and there the charge +1 lies 0.33 eV higher.", "At a charge of +2, it has 2 O at 1.91 Å and 2 F at 2.30 Å. At a charge of 0, it has 2 O at 2.41 to 2.43 Å, 6 F at 2.44 Å and 6 Y at 2.87 Å.", "At a charge of 0 the defect can capture a hole from the valence-band top, which frees 4.17 eV. The atoms then move, by 2.0 amu^½ Å in mass-weighted distance, and give 1.39 eV to phonons, so the emission peaks at 2.78 eV. Of that relaxation, 0.45 eV is the correction for the cell's size, mostly for the ions' polarisation beyond it. The motion and its forces are only those within the cell. By the forces that set off that motion, the phonons' mean energy is 58 meV, and so the Huang–Rhys factor is 24. That makes the band 0.67 eV wide at half its height in the cold, and 0.74 eV at 300 K. The two states' parabolas cross 1.4 eV up, which is the classical barrier to capture without light. Any error in HSE06's gap passes into these energies. This capture is at the level (+1/0), 4.17 eV above the valence-band top and 2.47 eV below the conduction-band bottom. That isn't among the levels above, since the state at a charge of +1 misses being stable by 0.33 eV where it comes nearest. In that state, with one unpaired electron and 44% of the atoms' spin on one Zn, it has 2 O at 2.25 Å and 6 F at 2.36 Å. Stiff modes rule the phonons' mean energy, so the Huang–Rhys factor is a lower bound. The hole is taken from its band's edge, though by this method it first traps itself in this crystal, by 0.97 eV, which would lower the zero-phonon line by as much. In our tests of an earlier version of this method in GaN, emission peaks were 0.15 to 0.9 eV too low, or 4 to 26% of its gap.", "With the Fermi level less than 1.83 eV above the valence-band top its energy is below zero, so it would form until it had pushed the Fermi level back.", "HSE06 often makes so wide a gap too narrow, by a few tenths of an eV or, in the widest, by over 2 eV, so levels may lie further from one edge or both than is given, and one just inside the true gap may be missed. The edges' error also passes into the formation energies of charged states, and of those with a shallow or localised carrier.", "The chemical potentials rest on energies at 0 K in r²SCAN, by our DFT code, of the elements, the host and any competing phases, each relaxed within its symmetry and searched for lower magnetic states in small cells. Those phases were picked from lists of known and predicted crystals by earlier calculations and learned potentials' estimates, so one may have been missed. Unmeasured cells that seem to be only the host with a little of the guest weren't counted."], "on HSE06": ["Our DFT code then relaxed the perfect cell and three of the defect's structures in HSE06, on the same lattice. The perfect cell's atoms moved by up to 0.01 Å, which gained 0.02 eV, and the defect's structures were given the same moves beforehand. The valence-band top and the gap of 6.64 eV are HSE06's by our DFT code for the crystal's own cell, whose atoms were relaxed likewise, but on a k-mesh and with its symmetry kept. That hardly changed the gap.", "At each structure's end our DFT code searched for a lower electronic state, with the net spin free. The atoms were held in that search, so it can miss a state that is lower only once they have moved. For the states that count it found none more than 0.03 eV lower.", "With r²SCAN, VASP also relaxed the states that are stable or nearly so in a larger supercell, of 132 atoms whose images lie 12.8 Å apart, and corrected them likewise. That changed their energies by +0.01 eV at +2, −0.04 eV at +1 and −0.06 eV at 0. HSE06 wasn't run in that cell, and its energies at those charges are given the same changes. Any other charge takes the change of the nearest one that was repeated.", "As the Fermi level rises through the gap, the defect's charge goes from +2 to 0. (+2/0) lies 4.60 eV above the valence-band top and 2.04 eV below the conduction-band bottom. It takes more than one electron at once (negative U), and there the charge +1 lies 0.39 eV higher. No negative state was found to be stable in the gap.", "Counting from the valence-band top, the study from r²SCAN's energies, in the same gap, has (+2/0) at 4.51 eV.", "At a charge of +2, it has 2 O at 1.91 Å and 3 F at 2.29 to 2.32 Å. At a charge of 0, it has 2 O at 2.41 to 2.44 Å, 6 F at 2.45 Å and 6 Y at 2.88 Å.", "The defect's own relaxation in HSE06 gained 0.01 eV at +2, 0.00 eV at +1 and 0.00 eV at 0.", "The following capture's numbers are only for information, and aren't settled, since one of its two states isn't counted as stable. At a charge of 0 the defect can capture a hole from the valence-band top, which frees 4.22 eV. The atoms then move, by 2.0 amu^½ Å in mass-weighted distance, and give 1.43 eV to phonons, so the emission peaks at 2.78 eV. Of that relaxation, 0.46 eV is the correction for the cell's size, mostly for the ions' polarisation beyond it. The motion and its forces are only those within the cell. By the forces that set off that motion, the phonons' mean energy is 59 meV, and so the Huang–Rhys factor is 24. That makes the band 0.68 eV wide at half its height in the cold, and 0.76 eV at 300 K. The two states' parabolas cross 1.4 eV up, which is the classical barrier to capture without light. Any error in HSE06's gap passes into these energies. This capture is at the level (+1/0), 4.22 eV above the valence-band top and 2.42 eV below the conduction-band bottom. That isn't among the levels above, since the state at a charge of +1 misses being stable by 0.39 eV where it comes nearest. In that state, with one unpaired electron and 40% of the atoms' spin on one Zn, it has 2 O at 2.25 Å and 6 F at 2.36 Å.", "HSE06 often makes so wide a gap too narrow, by a few tenths of an eV or, in the widest, by over 2 eV, so levels may lie further from one edge or both than is given, and one just inside the true gap may be missed."], "on DD-RSH-CAM": ["Our DFT code then relaxed the perfect cell and three of the defect's structures in DD-RSH-CAM, on the same lattice. The perfect cell's atoms moved by up to 0.01 Å, which gained 0.02 eV, and the defect's structures were given the same moves beforehand. The valence-band top and the gap of 8.52 eV are DD-RSH-CAM's by our DFT code for the crystal's own cell, whose atoms were relaxed likewise, but on a k-mesh and with its symmetry kept. That hardly changed the gap. DD-RSH-CAM's share of exact exchange falls from 100% at short range to 31% at long range, which is the inverse of the crystal's electronic permittivity, and is half way between at 0.3 Å.", "At each structure's end our DFT code searched for a lower electronic state, with the net spin free. The atoms were held in that search, so it can miss a state that is lower only once they have moved. For the states that count it found none more than 0.03 eV lower.", "With r²SCAN, VASP also relaxed the states that are stable or nearly so in a larger supercell, of 132 atoms whose images lie 12.8 Å apart, and corrected them likewise. That changed their energies by +0.01 eV at +2, −0.04 eV at +1 and −0.06 eV at 0. DD-RSH-CAM wasn't run in that cell, and its energies at those charges are given the same changes. Any other charge takes the change of the nearest one that was repeated.", "As the Fermi level rises through the gap, the defect's charge goes from +2 to 0. (+2/0) lies 6.06 eV above the valence-band top and 2.47 eV below the conduction-band bottom. It takes more than one electron at once (negative U), and there the charge +1 lies 0.43 eV higher. No negative state was found to be stable in the gap.", "Counting from the valence-band top, the study from r²SCAN's energies, in HSE06's gap of 6.6 eV, has (+2/0) at 4.51 eV. That puts (+2/0) 2.13 eV below HSE06's conduction-band bottom.", "At a charge of +2, it has 2 O at 1.90 Å and 3 F at 2.28 to 2.31 Å. At a charge of 0, it has 2 O at 2.42 Å, 6 F at 2.45 Å and 6 Y at 2.90 Å.", "The defect's own relaxation in DD-RSH-CAM gained 0.02 eV at +2, 0.01 eV at +1 and 0.02 eV at 0.", "The following capture's numbers are only for information, and aren't settled, since one of its two states isn't counted as stable. At a charge of 0 the defect can capture a hole from the valence-band top, which frees 5.63 eV. The atoms then move, by 2.0 amu^½ Å in mass-weighted distance, and give 1.46 eV to phonons, so the emission peaks at 4.17 eV. Of that relaxation, 0.50 eV is the correction for the cell's size, mostly for the ions' polarisation beyond it. The motion and its forces are only those within the cell. By the forces that set off that motion, the phonons' mean energy is 60 meV, and so the Huang–Rhys factor is 24. That makes the band 0.70 eV wide at half its height in the cold, and 0.77 eV at 300 K. The two states' parabolas cross 3.0 eV up, which is the classical barrier to capture without light. Any error in DD-RSH-CAM's gap passes into these energies. This capture is at the level (+1/0), 5.63 eV above the valence-band top and 2.89 eV below the conduction-band bottom. That isn't among the levels above, since the state at a charge of +1 misses being stable by 0.43 eV where it comes nearest. In that state, with one unpaired electron and 41% of the atoms' spin on one Zn, it has 2 O at 2.24 Å and 6 F at 2.36 Å.", "In our tests on oxides of Zn, Cd or main-group metals, DD-RSH-CAM's gap was usually wider than the measured one, in nine of them by 0.7 eV on average. So this gap may be too wide, and levels may lie nearer one edge or both than is given."]}, "run_times": ["HSE06 single point, with a search for lower states, in our DFT code, 2 runs (66 to 67 atoms): 251 to 271 s each on 8 vCPUs (AMD EPYC).", "HSE06 relaxation, with a search for lower states, in our DFT code, 4 runs (66 to 67 atoms): 174 to 1,322 s each on 8 vCPUs (AMD EPYC, Intel Xeon).", "HSE06 band edges of the host in our DFT code (6 atoms): 12 s on 16 vCPUs (AMD EPYC).", "HSE06 relaxation of the host's own cell in our DFT code (6 atoms): 43 s on 8 vCPUs (AMD EPYC).", "HSE06 band edges of the host in our DFT code (6 atoms): 22 s on 8 vCPUs (AMD EPYC).", "DD-RSH-CAM single point, with a search for lower states, in our DFT code, 2 runs (66 to 67 atoms): 415 to 439 s each on 8 vCPUs (AMD EPYC).", "DD-RSH-CAM relaxation, with a search for lower states, in our DFT code, 4 runs (66 to 67 atoms): 368 to 2,914 s each on 8 vCPUs (AMD EPYC, Intel Xeon).", "DD-RSH-CAM band edges of the host in our DFT code (6 atoms): 27 s on 16 vCPUs (AMD EPYC).", "DD-RSH-CAM relaxation of the host's own cell in our DFT code (6 atoms): 59 s on 8 vCPUs (AMD EPYC).", "DD-RSH-CAM band edges of the host in our DFT code (6 atoms): 104 s on 8 vCPUs (Intel Xeon).", "HSE06 single point of a reference in our DFT code (2 atoms): 28 s on 8 vCPUs (AMD EPYC).", "r²SCAN single point, with a search for lower states, in our DFT code, 3 runs (66 to 67 atoms): 31 to 504 s each on 8 vCPUs (AMD EPYC, Intel Xeon).", "r²SCAN single point of a reference in our DFT code (2 atoms): 10 s on 8 vCPUs (AMD EPYC)."]}